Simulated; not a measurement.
{"formula": "BaCaFe4O8", "space_group": "P-31m", "property": "surface energy and band edges", "of": {"face": "(1 0 -1 0)", "terminations": ["BaCaO2, with Fe2O3 at 1.56 Å beneath it as cut", "Fe2O3, with Fe2O3 at 1.57 Å beneath it as cut"]}, "method": {"name": "r²SCAN+U (U = 2.5 eV on Fe) on a slab", "program": "dft", "known_error": "Magnets with a gap are untested, and on ten faces of other crystals ionisation energies were on average 0.8 eV too low in r²SCAN and 0.4 eV off in HSE06, and up to 1.7 and 1.1 too low. No slab in those tests had a U."}, "notes": ["The slab was started in the crystal's magnetic order, and no other was tried at the face.", "The band edges are the crystal's own, and leave out the face's states in the gap, which either side may hold.", "The moments are sizes, for each element's outermost atoms, however deep those lie. Each is within a sphere whose radius is about 0.4 of its atom's shortest bond, so a change in that bond at the face changes the value by that alone.", "The cut breaks 12.0 Ba–O (2.95 to 3.13 Å), 4.8 Ca–O (2.35 Å) and 4.8 Fe–O (1.87 Å) bonds per nm², for the two new faces together.", "The slab's two sides differ, so its energy and stress are their means, and any pair of numbers is in the order of the terminations.", "With a U, the d or f electrons at a face may have several states, and no other was sought.", "The slab is bare and stoichiometric. A learned potential (PET-OMat) chose its cut and starting positions, from which r²SCAN+U relaxed it, with its middle held. A reconstruction may have been missed.", "The remaining notes are on the crystal's structure and ground state.", "In our tests on oxides, the gap in r²SCAN with a U missed measured ones by 0.5 eV on average, and was about as often too wide as too narrow.", "r²SCAN+U can choose the wrong magnetic order, or give one to a crystal that really has none."], "caution": "Some of these results are doubtful; see the notes after them.", "values": {"mean_surface_energy_J_per_m2": 1.29, "ionisation_energy_eV": [5.14, 7.48], "electron_affinity_eV": [1.49, 3.83], "filled_surface_states_above_valence_top_eV": 0.89, "empty_surface_states_below_conduction_bottom_eV": 0.52, "mean_tensile_surface_stress_averaged_over_directions_N_per_m": 0.4, "outer_atoms_move_out_from_slab_middle_A": [{"O": -0.03, "Ba": -0.35, "Ca": -0.31}, {"Fe": {"least": -0.31, "greatest": 0.07}, "O": {"least": -0.12, "greatest": 0.68}}], "moment_within_spheres_of_topmost_atoms_μB": [{"Fe": 3.63}, {"Fe": 3.54}], "their_moment_within_spheres_in_the_crystal_μB": [{"Fe": 3.65}, {"Fe": 3.65}]}, "structure": {"cell": {"a": 5.421, "c": 7.698}, "sites": [["Ba", "1a", 0, 0, 0], ["Ca", "1b", 0, 0, 0.5], ["Fe", "4h", "1/3", "2/3", 0.2402], ["O", "2c", "1/3", "2/3", 0], ["O", "6k", 0.3319, 0, 0.3029]], "relaxed_in": "r²SCAN+U (U = 2.5 eV on Fe)", "starting_structure": "a measured one from the Crystallography Open Database", "slab": {"atoms": 140, "thickness_A": 23.5, "surface_cell": {"a": 7.7, "b": 10.84, "gamma": 90.0}}}, "ground_state": {"method": "r²SCAN+U", "program": "dft", "energy_above_hull_meV_per_atom": 0, "magnetic_order": "antiferromagnetic"}, "notes_on_the_results": {"notes": ["A calculation of the band edges in HSE06 failed.", "The surface stress isn't converged with thickness: a thinner slab gives 0.2 N/m."]}, "run_times": {"this_property": ["The learned potential PET-OMat, first guess at the structure, which DFT may not use (14 atoms): 10 s on 4 vCPUs (AMD EPYC).", "The learned potential PET-OMat, screening and relaxations of candidate slabs, 4 runs: from 2.5 min (at most 96 atoms, 1 face) to 7.2 min (at most 200 atoms, 1 face) on 16 vCPUs, summing to 18 min.", "r²SCAN+U relaxation in a fixed cell, 8 runs (spin-polarised, cell with vacuum): from 55 s (56 atoms, 6 k-points, 6 steps) to 7.6 min (140 atoms, 6 k-points, 6 steps) on 16 vCPUs (AMD EPYC), summing to 21 min.", "r²SCAN+U single point, 16 runs (spin-polarised): from 15 s (28 atoms, 36 k-points) to 3.6 min (140 atoms, 6 k-points, cell with vacuum) on 16 vCPUs (AMD EPYC), summing to 22 min.", "r²SCAN+U single point with band energies, 4 runs (spin-polarised, cell with vacuum): from 3.4 min (84 atoms, 12 k-points, bands at 22 k-points) to 11 min (140 atoms, 6 k-points, bands at 17 k-points) on 16 vCPUs (AMD EPYC), summing to 22 min.", "r²SCAN+U single point with band energies, 2 runs (14 atoms, bands at 1 k-point, spin-polarised): 11 s (48 k-points) and 14 s (24 k-points) on 4 vCPUs (AMD EPYC).", "HSE06 single point (14 atoms, 24 k-points, spin-polarised): 17 s on 16 vCPUs (AMD EPYC).", "HSE06 single point, unfinished, 3 runs (56 atoms, 6 k-points, spin-polarised, cell with vacuum): 5.0 h each on 16 vCPUs (AMD EPYC), summing to 15 h.", "HSE06 single point, unfinished (84 atoms, 4 k-points, spin-polarised, cell with vacuum): 5.0 h on 32 vCPUs (AMD EPYC).", "Together these used 422 vCPU-hours.", "These runs were for 4 cuts of its faces together."]}}